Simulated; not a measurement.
{"formula": "EuZnGeS4", "space_group": "Fddd", "property": "formation and cohesive energy", "units": {"formation energy": "eV per atom", "cohesive energy": "eV per atom"}, "notes": ["The measured volume is a single paper's, mostly at room temperature, and other papers' can differ from it by 1 or 2%.", "These energies are for 0 K, without zero-point motion, and without spin–orbit coupling unless their method names it.", "The starting structure is a measured one from the Crystallography Open Database, with 56 atoms in the primitive cell.", "Its measured Zn–S and Ge–S bonds are about equally long, so Zn and Ge are probably mixed in the real crystal. Here they are ordered.", "Each ground state has the lowest of a few collinear magnetic orders, which needn't be the real crystal's.", "A method without structure_from relaxed the crystal itself. Its time sums all of its runs on this crystal, with any search of magnetic orders. A method with structure_from starts from that ground state, whose runs its time leaves out, and so does one with relaxed_again_from, which then relaxes the crystal by its own method. Runs on elements and free atoms, which many crystals share, are mostly left out too. Machines differ, so like runs' times can differ severalfold. K-points are counted before symmetry."], "notes_on_several_methods": [{"methods": ["LDA", "BLYP", "PBE", "PBEsol", "revPBE", "RPBE", "PBE+D3", "revPBE+D3", "vdW-DF-cx", "r²SCAN", "r²SCAN+D3", "r²SCAN+D4", "r²SCAN+rVV10"], "note": "The ground state's runs didn't search the filling of the open d or f shell, so a state of lower energy, perhaps with a gap, may have been missed."}], "calculated": {"the local density approximation": [{"method": "LDA", "program": "our DFT code", "notes": ["Its PAW files were made for PBE, and in tests two programs' LDA formation energies typically differed by 0.01 eV per atom, and by 0.02 in oxides."], "values": {"formation energy": -1.021}, "volume_above_measured_percent": -10.1, "magnetic_order": "antiferromagnetic, undecided", "vCPU_hours": 18, "longest_run": "Our DFT code, LDA single point with band energies (56 atoms, 105 k-points, bands at 46 k-points, spin-polarised): 9.4 min on 16 vCPUs (Intel Xeon)"}], "GGAs": [{"method": "BLYP", "program": "our DFT code", "values": {"formation energy": -0.978}, "volume_above_measured_percent": 8.4, "magnetic_order": "antiferromagnetic, undecided", "vCPU_hours": 19, "longest_run": "Our DFT code, BLYP single point with band energies (56 atoms, 4×4×4 k-mesh, bands at 50 k-points, spin-polarised): 5.3 min on 16 vCPUs (AMD EPYC)"}, {"method": "PBE", "program": "VASP 6.6.1", "values": {"formation energy": -0.955}, "volume_above_measured_percent": -0.1, "magnetic_order": "antiferromagnetic, undecided"}, {"method": "PBE", "program": "our DFT code", "values": {"formation energy": -0.961}, "volume_above_measured_percent": 0.4, "magnetic_order": "antiferromagnetic, undecided", "vCPU_hours": 19, "longest_run": "Our DFT code, PBE single point with band energies (56 atoms, 72 k-points, bands at 50 k-points, spin-polarised): 7.5 min on 16 vCPUs (Intel Xeon)"}, {"method": "PBEsol", "program": "our DFT code", "values": {"formation energy": -0.995}, "volume_above_measured_percent": -6.5, "magnetic_order": "antiferromagnetic, undecided", "vCPU_hours": 19, "longest_run": "Our DFT code, PBEsol single point with band energies (56 atoms, 72 k-points, bands at 46 k-points, spin-polarised): 6.3 min on 16 vCPUs (Intel Xeon)"}, {"method": "revPBE", "program": "our DFT code", "values": {"formation energy": -0.906}, "volume_above_measured_percent": 5.0, "magnetic_order": "antiferromagnetic, undecided", "vCPU_hours": 20, "longest_run": "Our DFT code, revPBE single point with band energies (56 atoms, 4×4×4 k-mesh, bands at 50 k-points, spin-polarised): 7.9 min on 16 vCPUs (Intel Xeon)"}, {"method": "RPBE", "program": "our DFT code", "values": {"formation energy": -0.902}, "volume_above_measured_percent": 6.8, "magnetic_order": "antiferromagnetic, undecided", "vCPU_hours": 21, "longest_run": "Our DFT code, RPBE relaxation (56 atoms, 32 k-points, spin-polarised, 8 steps): 6.0 min on 16 vCPUs (AMD EPYC)"}], "GGAs with dispersion forces": [{"method": "PBE+D3", "program": "our DFT code", "values": {"formation energy": -1.014}, "volume_above_measured_percent": -5.2, "magnetic_order": "antiferromagnetic, undecided", "vCPU_hours": 19, "longest_run": "Our DFT code, PBE+D3 single point with band energies (56 atoms, 72 k-points, bands at 46 k-points, spin-polarised): 8.2 min on 16 vCPUs (Intel Xeon)"}, {"method": "revPBE+D3", "program": "our DFT code", "values": {"formation energy": -1.031}, "volume_above_measured_percent": -6.6, "magnetic_order": "antiferromagnetic, undecided", "vCPU_hours": 20, "longest_run": "Our DFT code, revPBE+D3 single point with band energies (56 atoms, 72 k-points, bands at 46 k-points, spin-polarised): 6.0 min on 16 vCPUs (Intel Xeon)"}, {"method": "vdW-DF-cx", "program": "VASP 6.6.1", "values": {"formation energy": -1.021}, "volume_above_measured_percent": -5.6, "magnetic_order": "antiferromagnetic, undecided"}], "meta-GGAs": [{"method": "r²SCAN", "program": "our DFT code", "values": {"formation energy": -1.122, "cohesive energy": 3.89}, "volume_above_measured_percent": -0.9, "magnetic_order": "ferrimagnetic, undecided", "vCPU_hours": 179, "longest_run": "Our DFT code, r²SCAN single point (56 atoms, 3×3×3 k-mesh, spin-polarised, light settings): 2.3 h on 32 vCPUs (AMD EPYC)"}, {"method": "r²SCAN+D3", "program": "our DFT code", "values": {"formation energy": -1.137}, "volume_above_measured_percent": -3.3, "magnetic_order": "ferrimagnetic, undecided", "vCPU_hours": 162, "longest_run": "Our DFT code, r²SCAN+D3 single point (56 atoms, 3×3×3 k-mesh, spin-polarised, light settings): 2.9 h on 16 vCPUs (Intel Xeon)"}, {"method": "r²SCAN+D4", "program": "our DFT code", "values": {"formation energy": -1.137}, "volume_above_measured_percent": -2.7, "magnetic_order": "ferrimagnetic, undecided", "vCPU_hours": 247, "longest_run": "Our DFT code, r²SCAN+D4 single point (56 atoms, 3×3×3 k-mesh, spin-polarised, light settings): 3.4 h on 32 vCPUs (Intel Xeon)"}, {"method": "r²SCAN+rVV10", "program": "our DFT code", "values": {"formation energy": -1.134, "cohesive energy": 4.06}, "volume_above_measured_percent": -3.2, "magnetic_order": "ferrimagnetic, undecided", "vCPU_hours": 113, "longest_run": "Our DFT code, r²SCAN+rVV10 single point (56 atoms, 3×3×3 k-mesh, spin-polarised, light settings): 99 min on 32 vCPUs (AMD EPYC)"}], "hybrid functionals": [{"method": "B3LYP", "program": "our DFT code", "values": {"formation energy": -1.101}, "volume_above_measured_percent": 8.4, "magnetic_order": "ferrimagnetic, undecided", "vCPU_hours": 371, "longest_run": "Our DFT code, r²SCAN single point (56 atoms, 3×3×3 k-mesh, spin-polarised, light settings): 2.3 h on 32 vCPUs (AMD EPYC)", "notes_on_the_results": {"notes": ["Its formation energy is from distorted bcc Eu (space group Cmme, antiferromagnetic in the lowest state that our search found in B3LYP), hcp Zn (space group P6_3/mmc), Ge (space group Fd-3m) and orthorhombic S₈ (space group Fddd)."]}}, {"method": "HSE06", "program": "our DFT code", "values": {"formation energy": -1.078}, "volume_above_measured_percent": 2.3, "magnetic_order": "ferrimagnetic, undecided", "vCPU_hours": 288, "longest_run": "Our DFT code, r²SCAN single point (56 atoms, 3×3×3 k-mesh, spin-polarised, light settings): 2.3 h on 32 vCPUs (AMD EPYC)", "notes_on_the_results": {"notes": ["Its formation energy is from distorted bcc Eu (space group Cmme, antiferromagnetic in the lowest state that our search found in HSE06), hcp Zn (space group P6_3/mmc), Ge (space group Fd-3m) and orthorhombic S₈ (space group Fddd)."]}}, {"method": "HSE06+D3", "program": "our DFT code", "values": {"formation energy": -1.133}, "volume_above_measured_percent": -4.3, "magnetic_order": "ferrimagnetic, undecided", "vCPU_hours": 217, "longest_run": "Our DFT code, r²SCAN+rVV10 single point (56 atoms, 3×3×3 k-mesh, spin-polarised, light settings): 99 min on 32 vCPUs (AMD EPYC)", "notes_on_the_results": {"notes": ["Its formation energy is from distorted bcc Eu (space group Cmme, antiferromagnetic in the lowest state that our search found in HSE06+D3), hcp Zn (space group P6_3/mmc), Ge (space group Fd-3m) and orthorhombic S₈ (space group Fddd)."]}}, {"method": "HSEsol", "program": "our DFT code", "values": {"formation energy": -1.102}, "volume_above_measured_percent": -2.5, "magnetic_order": "ferrimagnetic, undecided", "vCPU_hours": 560, "longest_run": "Our DFT code, HSEsol relaxation (56 atoms, 4 k-points, spin-polarised, 9 steps): 2.8 h on 32 vCPUs (Intel Xeon)", "notes_on_the_results": {"notes": ["Its formation energy is from distorted bcc Eu (space group Cmme, antiferromagnetic in the lowest state that our search found in HSEsol), hcp Zn (space group P6_3/mmc), Ge (space group Fd-3m) and orthorhombic S₈ (space group Fddd)."]}}, {"method": "PBE0", "program": "our DFT code", "values": {"formation energy": -1.089}, "volume_above_measured_percent": 2.1, "magnetic_order": "ferrimagnetic, undecided", "vCPU_hours": 267, "longest_run": "Our DFT code, r²SCAN single point (56 atoms, 3×3×3 k-mesh, spin-polarised, light settings): 2.3 h on 32 vCPUs (AMD EPYC)", "notes_on_the_results": {"notes": ["Its formation energy is from distorted bcc Eu (space group Cmme, antiferromagnetic in the lowest state that our search found in PBE0), hcp Zn (space group P6_3/mmc), Ge (space group Fd-3m) and orthorhombic S₈ (space group Fddd)."]}}, {"method": "r²SCAN0", "program": "our DFT code", "values": {"formation energy": -1.19}, "volume_above_measured_percent": 1.1, "magnetic_order": "ferrimagnetic, undecided", "vCPU_hours": 274, "longest_run": "Our DFT code, r²SCAN single point (56 atoms, 3×3×3 k-mesh, spin-polarised, light settings): 2.3 h on 32 vCPUs (AMD EPYC)", "notes_on_the_results": {"notes": ["Its formation energy is from distorted bcc Eu (space group Cmme, antiferromagnetic in the lowest state that our search found in r²SCAN0), hcp Zn (space group P6_3/mmc), Ge (space group Fd-3m) and orthorhombic S₈ (space group Fddd)."]}}, {"method": "r²SCANh", "program": "our DFT code", "values": {"formation energy": -1.149}, "volume_above_measured_percent": 0.3, "magnetic_order": "ferrimagnetic, undecided", "vCPU_hours": 310, "longest_run": "Our DFT code, r²SCAN single point (56 atoms, 3×3×3 k-mesh, spin-polarised, light settings): 2.3 h on 32 vCPUs (AMD EPYC)", "notes_on_the_results": {"notes": ["Its formation energy is from distorted bcc Eu (space group Cmme, antiferromagnetic in the lowest state that our search found in r²SCANh), hcp Zn (space group P6_3/mmc), Ge (space group Fd-3m) and orthorhombic S₈ (space group Fddd)."]}}]}, "without_a_value": [{"methods": ["SCAN in VASP"], "why": "Our set-up doesn't run it."}, {"methods": ["AM05 in VASP", "BEEF-vdW in VASP", "vdW-DF2 in VASP", "rev-vdW-DF2 in VASP", "optB86b-vdW in VASP", "optB88-vdW in VASP", "vdW-DF3-opt2 in VASP", "rVV10 in VASP", "LAK in VASP", "PBEsol in VASP", "r²SCAN in VASP", "r²SCAN in ABINIT"], "why": "It gave no result. It was stopped before it finished."}, {"methods": ["revTPSS in VASP"], "why": "Our set-up doesn't run it."}, {"methods": ["MS2 in VASP"], "why": "Our set-up doesn't run it."}, {"methods": ["r²SCAN-L in VASP"], "why": "Our set-up doesn't run it."}, {"methods": ["OFR2 in VASP"], "why": "Our set-up doesn't run it."}]}